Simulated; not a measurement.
{"material": "amorphous Si₇₈H₁₆N₆ at 2.285 g/cm³", "nominal_atomic_percent": {"H": 16.0, "N": 6.0, "Si": 78.0}, "how_its_cells_were_made": "Learned potentials (NEPs) cooled 6 melts of about 114 atoms (starting temperature 2100 to 2400 K) at 4.5 to 75 K/ps, at the stated density. Of several coolings of each, the amorphous one of lowest energy was annealed by the learned potential PET-MAD. The amorphous ones were 5 from NEP89 and 1 from the NEP fitted to PBEsol. VASP, in r²SCAN+rVV10 without spin, then relaxed each glass's atoms at 0 K. Springs hindered gas molecules from forming while it was hot. The density is an input. So fast a quench leaves far more dangling bonds than a real film has, and the composition may really crystallise or unmix.", "cell": "Number 4 of 6. One cell's values scatter about the glass's.", "atoms_in_the_cell": {"H": 19, "N": 7, "Si": 90}, "structure": {"method": "A learned potential's quench, last relaxed in r²SCAN+rVV10 by our DFT code.", "cubic_cell_side_angstrom": 12.433, "positions_angstrom": {"H": [[5.62, 0.94, 0.2], [0.51, 7.26, 1.44], [12.2, 6.01, 0.03], [6.73, 4.25, 10.49], [3.2, 8.97, 3.32], [0.5, 9.73, 11.02], [10.64, 0.17, 11.87], [7.39, 4.7, 2.82], [3.49, 3.92, 0.12], [8.92, 7.89, 11.64], [4.65, 2.76, 2.06], [2.62, 8.17, 1.27], [4.32, 10.14, 10.92], [11.13, 7.57, 1.39], [3.18, 1.99, 0.47], [8.94, 12.19, 0.99], [0.63, 2.51, 4.69], [5.21, 3.19, 12.07], [11.95, 8.3, 5.02]], "N": [[4.82, 8.84, 8.79], [2.4, 6.74, 8.21], [3.98, 9.36, 6.14], [6.6, 6.7, 9.28], [2.41, 7.16, 5.47], [6.73, 9.04, 6.62], [4.93, 6.56, 7.01]], "Si": [[7.41, 10.07, 10.54], [10.39, 11.78, 9.22], [2.84, 3.82, 6.66], [0.21, 0.62, 7.19], [1.46, 9.89, 9.56], [6.7, 11.99, 9.15], [4.72, 8.97, 3.22], [9.61, 8.1, 8.71], [7.7, 12.12, 7.01], [2.63, 6.68, 11.6], [0.87, 1.48, 2.23], [1.47, 8.09, 2.22], [11.75, 5.72, 9.61], [9.61, 5.06, 10.41], [10.43, 12.18, 0.86], [10.14, 6.48, 1.61], [3.96, 1.88, 9.76], [11.34, 7.02, 5.55], [2.0, 0.22, 5.71], [1.31, 8.13, 8.07], [4.67, 10.62, 4.93], [12.27, 5.3, 4.34], [7.06, 10.55, 0.4], [5.75, 3.08, 8.64], [3.11, 6.17, 6.72], [9.45, 3.03, 7.27], [1.76, 6.54, 3.95], [3.27, 0.97, 11.82], [0.33, 11.94, 9.28], [8.6, 7.46, 3.03], [11.52, 11.4, 5.95], [8.27, 2.49, 0.34], [5.15, 8.53, 7.12], [2.55, 4.9, 0.73], [0.68, 3.62, 5.69], [2.3, 8.86, 6.01], [4.79, 2.4, 6.58], [9.76, 9.79, 10.32], [12.24, 2.58, 11.51], [8.23, 5.34, 6.65], [2.48, 3.55, 8.98], [8.2, 11.12, 3.76], [11.53, 9.06, 11.75], [0.49, 10.17, 2.58], [8.47, 8.75, 6.81], [9.09, 7.13, 5.29], [5.34, 5.63, 8.67], [9.4, 2.91, 2.44], [6.83, 10.54, 5.59], [8.75, 1.39, 5.8], [1.03, 10.57, 4.89], [9.64, 10.8, 7.18], [0.57, 3.58, 1.08], [11.17, 4.54, 2.37], [9.35, 1.63, 9.26], [6.96, 0.52, 0.72], [10.98, 1.14, 2.63], [11.77, 2.82, 7.42], [3.63, 11.58, 0.92], [6.9, 6.06, 2.45], [2.65, 1.35, 3.77], [3.12, 5.76, 9.52], [7.64, 2.36, 4.03], [10.9, 9.99, 1.39], [0.25, 3.6, 9.44], [4.34, 12.24, 3.11], [6.53, 3.85, 11.93], [3.37, 5.34, 2.88], [7.14, 1.68, 10.03], [0.21, 6.96, 11.4], [4.81, 7.69, 11.99], [6.48, 6.09, 0.22], [5.96, 8.19, 9.99], [4.18, 0.11, 6.45], [1.3, 11.85, 1.07], [5.97, 5.75, 5.68], [5.13, 6.7, 3.67], [4.39, 12.21, 8.71], [9.94, 2.83, 11.16], [6.68, 0.42, 3.04], [11.6, 7.22, 7.84], [8.25, 6.22, 8.87], [0.95, 0.49, 11.37], [8.62, 9.61, 2.02], [3.81, 10.12, 9.52], [4.04, 3.19, 3.37], [4.95, 9.61, 0.95], [5.78, 3.52, 4.86], [10.09, 12.41, 4.45], [8.78, 6.47, 12.11]]}}, "density": {"method": "It's an input.", "g_per_cm3": 2.29}, "pressure": {"method": "The static pressure at that density, in r²SCAN+rVV10 by our DFT code.", "known_error": "It was within 1.5 GPa of VASP's in 19 films. It depends on the quench, and isn't a prediction of a deposited film's stress.", "gpa": 0.1}, "thermal_conductivity": {"method": "Calculated by the harmonic theory of Allen and Feldman, in r²SCAN+rVV10 without spin, by our plane-wave PAW DFT code. That relaxed the cell's atoms again at its volume, to 0.003 eV/Å, and found its force constants by perturbation theory, at 500 eV and the k-point (¼, ¼, ¼). They were interpolated to 4×4×4 wavevectors. The long-ranged forces of the Born charges are left out in this cell, where the filled and empty levels at that k-point, which may be a defect's, lie within 0.5 eV, and the levels there are smeared by 0.05 eV. A mode's diffusivity sums its couplings to the others by the heat flux, and we gave that sum's delta function a Gaussian's standard deviation of 1.1 meV, which is four spacings of the lower half of the modes. The modes have Bose–Einstein statistics, and the structure is frozen at every temperature. Anharmonicity, the long free paths of sound waves, any electrons' heat and a film's interfaces are left out.", "known_error": "It failed its check, and can read far too low. For 17 films of silicon nitride, silicon and carbon at room temperature, it gave a median 0.7 of the measured value, and 0.4 to 1.0 for eight in ten. It told them apart no better than one constant does. Hydrogenated silicon came out at a third of the measured value, and a bulk diamond-like carbon at under a tenth. Three carbon films read 0.8 to 1.5 at room temperature, and 0.4 to 0.9 at 100 K.", "cautions": ["Some of these results are doubtful; see the notes after them."], "at_300_k_w_per_m_k": 0.716, "along_x_y_and_z_at_300_k_w_per_m_k": [0.758, 0.702, 0.689], "by_temperature_w_per_m_k": {"100 K": 0.425, "150 K": 0.559, "200 K": 0.638, "250 K": 0.686, "300 K": 0.716, "400 K": 0.75, "500 K": 0.768, "600 K": 0.778}, "notes_on_the_results": {"cautions": ["In this cell, halving or doubling the Gaussian changes the value at 300 K by 12%.", "In this cell, halving or doubling the Gaussian changes the value at 100 K by 19%."]}}, "run_times": ["r²SCAN+rVV10 relaxation, perturbation theory and Allen–Feldman sums in our DFT code (116 atoms): 1,600 s on 16 vCPUs (AMD EPYC)."]}